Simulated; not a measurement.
{"formula": "Sr3(PO4)2", "space_group": "Cmce", "property": "spin–orbit splittings at the band edges", "method": {"name": "r²SCAN with spin–orbit coupling", "program": "dft", "known_error": "In our tests on 11 semiconductors with no atom heavier than tellurium, r²SCAN's split-off energies were typically 5% under the measured ones (in Carrier and Wei, arXiv:cond-mat/0403409), while its gaps are usually too narrow, and its spin splittings have had only one test against measurement (Sakano et al., arXiv:1205.3005)."}, "notes": ["The bands, and so the gap, were made self-consistent with spin–orbit coupling, with no atom moved.", "The crystal has an inversion, which with time reversal keeps every level twofold, so no band's spins are split.", "The remaining notes are on the crystal's structure and ground state.", "The gap in r²SCAN is typically 20 to 30% too narrow, by our tests."], "values": {"r²SCAN_gap_without_the_coupling_eV": 5.35, "r²SCAN_gap_with_the_coupling_eV": 5.35, "valence_top_at": "Γ", "conduction_bottom_at": "Γ", "valence_spin_splitting_meV": 0, "valence_spin_splitting_coefficient_α_eV_Å": 0, "conduction_spin_splitting_meV": 0, "conduction_spin_splitting_coefficient_α_eV_Å": 0}, "structure": {"cell": {"a": 16.487, "b": 11.308, "c": 8.294}, "sites": [["Sr", "8d", 0.1083, 0, 0], ["Sr", "16g", 0.1372, 0.168, 0.4524], ["P", "8e", 0.25, 0.4219, 0.25], ["P", "8f", 0, 0.2083, 0.7017], ["O", "8f", 0, 0.122, 0.5597], ["O", "8f", 0, 0.1396, 0.8644], ["O", "16g", 0.077, 0.2125, 0.1885], ["O", "16g", 0.1748, 0.0036, 0.7082], ["O", "16g", 0.2259, 0.1518, 0.8994]], "relaxed_in": "r²SCAN", "starting_structure": "a calculated one from the Open Quantum Materials Database"}, "ground_state": {"method": "r²SCAN", "program": "dft", "energy_above_hull_meV_per_atom": 55, "magnetic_order": "none"}, "notes_on_the_results": {"notes": ["Without the coupling, neither edge is a threefold level that lies clear of the other bands, so no split-off energy is given.", "The remaining notes are on the crystal's structure and ground state.", "The crystal lies 55 meV per atom above another structure of this formula, a measured one (COD 1529463) in space group R-3m."]}, "run_times": {"this_property": ["r²SCAN+SOC single point with band energies (52 atoms, 16 k-points, with a search for the band edges over many further k-points): 34 s on 16 vCPUs (AMD EPYC)."]}}